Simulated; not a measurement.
{"formula": "C2H5N3S2", "space_group": "P2_1", "property": "spin–orbit splittings at the band edges", "method": {"name": "r²SCAN with spin–orbit coupling", "program": "dft", "known_error": "In our tests on 11 semiconductors with no atom heavier than tellurium, r²SCAN's split-off energies were typically 5% under the measured ones (in Carrier and Wei, arXiv:cond-mat/0403409), while its gaps are usually too narrow, and its spin splittings have had only one test against measurement (Sakano et al., arXiv:1205.3005)."}, "notes": ["The bands, and so the gap, were made self-consistent with spin–orbit coupling, with no atom moved.", "Coordinates of k are in the reciprocal axes of the conventional cell.", "The remaining notes are on the crystal's structure and ground state.", "In a crystal of molecules, the gap in r²SCAN+rVV10 was typically 35 to 45% narrower than by G₀W₀ in our tests."], "caution": "The crystal's structure or ground state is in some doubt; see the notes after the results.", "values": {"r²SCAN_gap_without_the_coupling_eV": 2.4, "r²SCAN_gap_with_the_coupling_eV": 2.4, "valence_top_at": "Γ", "conduction_bottom_at": "near k = (0.29, 0, 0.33)", "valence_spin_splitting_meV": 0, "valence_spin_splitting_coefficient_α_eV_Å": "under 0.05", "conduction_spin_splitting_meV": 1}, "structure": {"cell": {"a": 4.18, "b": 10.268, "c": 12.103, "beta": 90.96}, "sites": [["C", "2a", 0.0577, 0, 0.1609], ["C", "2a", 0.1072, 0.9869, 0.652], ["C", "2a", 0.3973, 0.0211, 0.3336], ["C", "2a", 0.4441, 0.9554, 0.8235], ["H", "2a", 0.0907, 0.1511, 0.7421], ["H", "2a", 0.0524, 0.8454, 0.0592], ["H", "2a", 0.0529, 0.8255, 0.5557], ["H", "2a", 0.1638, 0.6465, 0.377], ["H", "2a", 0.1528, 0.4622, 0.4908], ["H", "2a", 0.1393, 0.1586, 0.2533], ["H", "2a", 0.2448, 0.6538, 0.8711], ["H", "2a", 0.2528, 0.5318, 0.969], ["H", "2a", 0.3151, 0.8345, 0.1761], ["H", "2a", 0.4017, 0.8368, 0.6888], ["N", "2a", 0.0006, 0.4207, 0.4345], ["N", "2a", -0.0076, 0.606, 0.3281], ["N", "2a", 0.1516, 0.8839, 0.1287], ["N", "2a", 0.1609, 0.566, 0.8962], ["N", "2a", 0.1826, 0.061, 0.2522], ["N", "2a", 0.328, 0.9254, 0.7183], ["S", "2a", 0.3727, 0.0983, 0.886], ["S", "2a", 0.3377, 0.3329, 0.1172], ["S", "2a", 0.4699, 0.3672, 0.656], ["S", "2a", 0.5052, 0.1438, 0.4222]], "relaxed_in": "r²SCAN+rVV10", "starting_structure": "a measured one from the Crystallography Open Database"}, "ground_state": {"method": "r²SCAN+rVV10", "program": "dft", "energy_above_hull_meV_per_atom": 71, "magnetic_order": "none"}, "notes_on_the_results": {"notes": ["Without the coupling, neither edge is a threefold level that lies clear of the other bands, so no split-off energy is given.", "Spins at the valence edge: the band's two branches lie within 1 meV of each other. Near Γ they have no splitting that is linear in k, or one with a coefficient under 0.05 eV Å. The fit gives about 0.019, which is too small to be resolved here.", "Spins at the conduction edge: the band's two branches lie within 1 meV of each other. The edge is a valley away from the k-points at which time reversal makes them meet, so it has no linear coefficient.", "The remaining notes are on the crystal's structure and ground state.", "Learned potentials relaxed some other structures of this formula and put them higher, and DFT didn't calculate them, so one may still be lower."]}, "run_times": {"this_property": ["r²SCAN single point, 2 runs (48 atoms): 7 s (20 k-points) and 19 s (84 k-points) on 16 vCPUs (AMD EPYC).", "r²SCAN single point with band energies, 2 runs (48 atoms, 20 k-points): 22 s (bands at 40 k-points) and 37 s (bands at 60 k-points) on 16 vCPUs.", "r²SCAN+SOC single point with band energies (48 atoms, 20 k-points, with a search for the band edges over many further k-points): 1.8 min on 16 vCPUs (AMD EPYC).", "Together these used 52 vCPU-minutes."]}}